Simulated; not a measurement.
{"formula": "TlVI4", "space_group": "P-1", "property": "magnetic ground state among collinear orders", "method": {"name": "r²SCAN+U+rVV10 (U = 1 eV on V)", "program": "dft", "known_error": "On oxides and halides with a U in our tests, it told rightly whether a magnet has a net moment or is an antiferromagnet in 158 of 184, missed measured ordered moments by 0.3 μB on average, and gave an order to 10 of 11 that really have none. Its competing phases and elements may have used any of our builds. Put on one zero, their energies agreed within 0.13 meV per atom in nine of ten, but about one magnetic run in fifty ended in another state."}, "notes": ["The moments are spins alone, and a site's is that within a sphere whose radius is about 0.4 of its atom's shortest bond.", "A label such as I1 counts that element's sites, in the structure's order.", "The values with spin–orbit coupling rest on a further run, with no atom moved and the spins started along c. All the others leave it out.", "In our tests on five chlorides and bromides, the gap in r²SCAN with a U was up to 1.5 eV too narrow.", "With spin–orbit coupling a gap in r²SCAN+U+rVV10 is usually too narrow, so it needn't be nearer the real one than the gap without.", "With a U, an order of the d orbitals can distort a crystal far more than it really does."], "caution": "Some of these results are doubtful; see the notes after them.", "structure": {"cell": {"a": 4.113, "b": 6.985, "c": 8.461, "alpha": 106.01, "beta": 90.31, "gamma": 106.49}, "sites": [["Tl", "1a", 0, 0, 0], ["V", "1f", 0.5, 0, 0.5], ["I", "2i", 0.1202, 0.2365, 0.4141], ["I", "2i", 0.3603, 0.7235, 0.1871]], "relaxed_in": "r²SCAN+U+rVV10 (U = 1 eV on V)", "starting_structure": "a calculated one from the Alexandria database"}, "values": {"magnetic_order": "ferromagnetic", "kind_of_order_is_decided_in_this_method": false, "net_moment_μB_per_formula_unit": 2.0, "magnetisation_T": 0.1, "site_moments_μB": {"V": 2.1, "I1": -0.06, "I2": -0.06}, "with_spin_orbit": {"sizes_of_spin_moments_μB": {"V": 2.15}, "net_spin_moment_μB_per_formula_unit": 2.03}, "without_it_on_the_same_k_points": {"sizes_of_spin_moments_μB": {"V": 2.1}, "net_spin_moment_μB_per_formula_unit": 2.0}, "list_of_orders": [{"order": "parallel spins", "energy_meV_per_magnetic_atom": 0}, {"order": "spins opposed in none of the V–V pairs at 4.11 Å, all at 6.98 Å and none at 8.46 Å", "energy_meV_per_magnetic_atom": 0.9}, {"order": "spins opposed in none of the V–V pairs at 4.11 Å, none at 6.98 Å and all at 8.46 Å", "energy_meV_per_magnetic_atom": 3.5}, {"order": "spins opposed in none of the V–V pairs at 4.11 Å, all at 6.98 Å and all at 8.46 Å", "energy_meV_per_magnetic_atom": 4.9}, {"order": "spins opposed in all of the V–V pairs at 4.11 Å, none at 6.98 Å and none at 8.46 Å", "energy_meV_per_magnetic_atom": 22}]}, "ground_state": {"method": "r²SCAN+U+rVV10", "program": "dft", "energy_above_hull_meV_per_atom": 51}, "notes_on_the_results": {"notes": ["By their coarse meshes of k-points, the list's energies can be several meV off.", "The crystal's relaxation began in space group C2/m with 6 atoms in the primitive cell, and didn't keep that symmetry.", "The magnetic order is undecided, since the lowest states are too close to rank with confidence. One of them has opposed spins and no net moment, and the values are for another.", "This is the lowest state found from 14 collinear starts. The list's distances and energies, per V, are from rougher runs with fewer k-points, on the structure relaxed from parallel spins. With the full k-points, and relaxed only where that promised a gain, the best other state lies 0.8 meV per V higher. The list leaves out further states, from +11.4 up.", "The electrons with a U may settle in several states, and this is the lowest that a search found in this cell. The orbitals with a U have less symmetry than the starting structure, and the atoms were free to follow."]}}